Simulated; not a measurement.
{"material": "amorphous Nb₅₈Si₃₅Ti₇ oxide", "nominal_atomic_percent": {"Nb": 17.63, "O": 69.6, "Si": 10.64, "Ti": 2.13}, "how_its_cells_were_made": "The learned potential PET-MAD-S 1.6 cooled 6 melts of about 102 atoms (starting temperature 3900 to 4500 K) at 85 to 99 K/ps, with its pressure corrected to DFT's, to 45% of their starting temperature, and then to 300 K in a few ps. VASP, in r²SCAN+rVV10 without spin, then relaxed each glass's atoms and volume at 0 K. Springs kept the hot anions from pairing. So fast a quench leaves more disorder than a real glass has, and the composition may really crystallise or unmix.", "cell": "Number 4 of 6. One cell's values scatter about the glass's.", "atoms_in_the_cell": {"Nb": 18, "O": 71, "Si": 11, "Ti": 2}, "structure": {"method": "A learned potential's quench, last relaxed in r²SCAN+rVV10 by our DFT code.", "cubic_cell_side_angstrom": 11.526, "positions_angstrom": {"Nb": [[9.18, 1.31, 3.98], [2.37, 2.67, 5.68], [3.77, 7.04, 9.02], [7.22, 10.31, 5.35], [10.69, 6.14, 0.5], [9.78, 1.27, 9.95], [5.56, 11.06, 2.85], [0.29, 2.7, 2.68], [7.78, 1.99, 6.92], [2.18, 6.3, 5.83], [1.58, 0.89, 11.43], [0.68, 9.7, 5.44], [5.41, 9.7, 8.58], [7.66, 7.57, 7.01], [9.4, 9.01, 10.08], [2.38, 6.44, 2.24], [1.87, 10.02, 2.74], [1.46, 9.39, 9.09]], "O": [[5.78, 0.13, 4.75], [5.75, 2.0, 6.66], [3.17, 1.65, 7.12], [8.13, 8.94, 0.04], [5.95, 1.6, 11.34], [3.25, 5.25, 9.53], [4.35, 6.63, 2.15], [0.67, 2.06, 6.31], [0.17, 5.28, 10.69], [8.2, 8.57, 5.58], [9.23, 10.78, 9.87], [11.17, 11.18, 5.97], [3.44, 1.1, 11.06], [1.7, 10.92, 10.06], [10.43, 5.97, 4.51], [10.42, 3.08, 10.04], [9.27, 6.53, 6.85], [7.54, 0.03, 6.72], [11.22, 0.78, 11.11], [0.46, 6.31, 1.91], [1.48, 9.69, 7.28], [4.7, 6.32, 11.15], [5.58, 7.63, 8.84], [10.86, 0.87, 8.33], [6.64, 10.88, 1.21], [2.46, 5.78, 3.97], [1.4, 2.76, 10.74], [8.32, 8.28, 8.72], [2.71, 4.35, 6.25], [1.4, 10.96, 1.25], [5.83, 1.54, 2.67], [4.97, 11.44, 8.05], [1.56, 1.88, 1.65], [6.19, 10.1, 10.24], [1.35, 3.34, 4.0], [3.66, 9.21, 8.77], [4.78, 2.32, 9.09], [3.75, 2.07, 4.53], [5.69, 4.0, 4.84], [7.97, 5.12, 4.37], [11.06, 1.15, 3.43], [9.24, 5.59, 2.2], [11.17, 3.71, 1.05], [2.13, 10.66, 4.56], [8.54, 1.5, 11.34], [6.39, 9.58, 3.69], [11.17, 8.98, 9.27], [7.64, 3.9, 6.72], [0.45, 6.07, 6.53], [2.33, 8.3, 2.09], [9.96, 3.46, 3.6], [10.48, 7.83, 11.44], [7.59, 2.1, 4.76], [8.96, 5.48, 11.35], [4.37, 3.61, 11.33], [6.53, 6.2, 6.3], [2.14, 7.71, 9.82], [2.56, 5.25, 0.72], [10.89, 8.32, 5.82], [8.31, 1.86, 8.63], [6.82, 6.24, 1.26], [8.46, 1.22, 2.35], [7.48, 3.69, 1.28], [5.6, 8.52, 0.73], [3.41, 6.78, 7.23], [1.94, 8.01, 5.28], [3.85, 10.62, 2.54], [0.25, 9.45, 3.52], [6.29, 9.21, 6.91], [8.71, 11.05, 4.44], [9.64, 1.73, 6.12]], "Si": [[11.01, 1.07, 6.76], [4.61, 2.15, 10.69], [0.08, 3.65, 10.97], [4.63, 1.47, 7.72], [3.65, 5.01, 11.08], [8.02, 5.19, 1.09], [9.42, 4.98, 3.73], [6.92, 4.78, 5.56], [5.4, 6.95, 0.99], [6.68, 9.62, 0.19], [10.6, 6.75, 5.93]], "Ti": [[7.26, 1.89, 1.02], [5.59, 2.16, 4.48]]}}, "density": {"method": "The volume that VASP's r²SCAN+rVV10 gave after the learned potential's quench.", "known_error": "It was 4% from the measured density (root mean square) in 45 oxide glasses and dense films.", "g_per_cm3": 3.48}, "thermal_conductivity": {"method": "Calculated by the harmonic theory of Allen and Feldman, in r²SCAN+rVV10 without spin, by our plane-wave PAW DFT code. That relaxed the cell's atoms again at its volume, to 0.003 eV/Å, and found its force constants by perturbation theory, at 500 eV and Γ. They were interpolated to 4×4×4 wavevectors, with the long-ranged forces of the Born charges. A mode's diffusivity sums its couplings to the others by the heat flux, and we gave that sum's delta function a Gaussian's standard deviation of 1.2 meV, which is four spacings of the lower half of the modes. The modes have Bose–Einstein statistics, and the structure is frozen at every temperature. Anharmonicity, the long free paths of sound waves, any electrons' heat and a film's interfaces are left out.", "known_error": "It usually reads low, and it failed its check on films. For about 55 bulk oxide glasses at room temperature, it gave a median 0.8 of the measured value, and 0.65 to 1.1 for eight in ten. About a quarter of those were measured as diffusivities, which we multiplied by our own heat capacities. For 19 oxide and nitride films the median was 0.8 too, but that range was 0.5 to 1.6, and it predicted the changes between one laboratory's films no better than assuming none. In–Zn and In–Ga–Zn oxides read 0.45 to 0.75, and no oxide of Hf or Zr could be checked. Other temperatures are nearly unchecked, and the cold values can be much lower still, as Si₃N₄'s was at 100 K.", "cautions": ["Some of these results are doubtful; see the notes after them."], "at_300_k_w_per_m_k": 0.766, "along_x_y_and_z_at_300_k_w_per_m_k": [0.788, 0.777, 0.735], "by_temperature_w_per_m_k": {"100 K": 0.414, "150 K": 0.549, "200 K": 0.643, "250 K": 0.713, "300 K": 0.766, "400 K": 0.839, "500 K": 0.883, "600 K": 0.912}, "notes_on_the_results": {"cautions": ["In this cell, some interpolated modes away from Γ are imaginary, and are left out."]}}, "dielectric_response": {"method": "Perturbation theory in r²SCAN+rVV10 by our DFT code, on a shifted 2×2×2 mesh, with the ions' part from the harmonic modes at Γ. One soft mode can dominate that part in a cell.", "known_error": "These weren't themselves checked against measurements. In 356 oxide cells both constants were a median 2% above those of a method in VASP, whose static constant erred by about 25% against measured oxides. That one was 1.6 to 1.8 times too high for five of nine films with much La or Zr, and only 0.4 to 0.6 of the four highest measured constants, those of Nb₂O₅, SrTa₂O₆, LaLuO₃ and a bismuth borate.", "electronic_dielectric_constant": 3.58, "static_dielectric_constant": 13.8, "mean_born_charges_e": {"Nb": 5.85, "O": -2.24, "Si": 3.91, "Ti": 5.22}}, "run_times": ["r²SCAN+rVV10 relaxation, perturbation theory with a field and Allen–Feldman sums in our DFT code (102 atoms): 551 s on 16 vCPUs (AMD EPYC)."]}